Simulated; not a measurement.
{"material": "amorphous Ca₀.₉Al₀.₁O₁.₀₅ on GaN", "family": "amorphous insulators on GaN and silicon carbide", "design": {"channel": "GaN", "host": "Ca", "guest": "Al", "share": 0.1, "nitrogen": 0}, "what": "one cell of amorphous Ca₀.₉Al₀.₁O₁.₀₅", "formula": "Al6Ca49O58", "method": "Quenched from the melt with the learned potential PET-MAD, which also gave the vibrations, and relaxed with its cell in r²SCAN (our DFT code). The gap with vibrations is from one snapshot, so its difference from the gap at rest is noisy. A gap is at Γ. It passes over one filled level for every 20 anions, and up to as many empty ones that are spread over fewer than ten atoms. Our DFT code is version 0.2.0, and VASP is version 6.6.1, in our patched build r10. PET-MAD gives forces in two ways, as the gradient of its energy and by a quicker direct prediction, which needn't agree with it. This cell was quenched with the gradient, and the glasses in the method's own check against measurements with the direct forces. The optical permittivity is from r²SCAN in VASP.", "check_against_measurements": {"summary": "Barriers for holes were compared with 18 photoemission values from three groups, mostly of simple oxides on GaN. A change of insulator within one group's values was 0.63 eV off, against 1.03 eV for predicting no change, but among the metal oxides alone it was hardly better than predicting no change. Barriers for electrons failed the same check (1.6 eV off, no better than no change), and oxynitrides, the interface's own dipole and the other properties are unchecked.", "properties": {"barrier for holes": {"bar": "missed, with an error in a change of 0.63 eV, where 0.5 was allowed and predicting no change gives 1.03", "least_change_taken_as_resolved": "0.65 eV"}}, "failed": {"barrier for electrons": "an error in a change of 1.63 eV, against a bar of 0.50 and 1.60 for predicting no change"}}, "known_limit": "Against 12 measured cases on GaN and SiC, ten of this method's conduction edges were within about 0.8 eV, as often high as low. MgO's was about 3 eV too low, and that of an oxide of Al and Ti 1.5 eV too high. So a change in the barrier for electrons between insulators was no better than predicting none.", "caveats": ["By our own rule, a cell is partly crystallised if its cations' strongest Bragg peak is over half a perfect crystal's. Glassy ones have 0.15 to 0.4 of it, and some lie between.", "The hybrid's gaps of these glasses can miss those of real films by about 2 eV either way. Silica's is 9.9 eV against a measured 8.9 (Afanas'ev and Stesmans, 2000), and MgO's barriers on GaN are 2.3 eV for holes and 0.1 for electrons, against a measured 1.2 and 2.8 (Supardan and colleagues, 2019)."], "quench_ps": 13.8, "partly_crystallised": false, "density_g_cm3": 2.976, "optical_permittivity_zz": 3.257, "gap_ev": {"r2scan": 3.462, "hse06": 4.378, "dielectric_dependent_pbe0": 5.6, "dielectric_dependent_pbe0_with_vibrations": 5.554}, "cations": {"Al": {"anions_around": 4.0, "median_bond_angstrom": 1.773}, "Ca": {"anions_around": 5.184, "median_bond_angstrom": 2.348}}, "largest_force_left_ev_angstrom": 0.034, "structure_from_learned_potential": {"lattice_angstrom": [[12.073, 0.0, 0.0], [0.0, 12.073, 0.0], [0.0, 0.0, 12.073]], "sites_fractional": [["Al", 0.9553, 0.2928, 0.7603], ["Ca", 0.7641, 0.5919, 0.5469], ["O", 0.0062, 0.1095, 0.1636], ["O", 0.0026, 0.5389, 0.2292], ["O", 0.5193, 0.9707, 0.572], ["Ca", 0.1821, 0.8779, 0.8552], ["Al", 0.1766, 0.371, 0.6125], ["O", 0.1326, 0.372, 0.4716], ["O", 0.7621, 0.7719, 0.184], ["O", 0.6, 0.9539, 0.8776], ["O", 0.8884, 0.6453, 0.9686], ["Ca", 0.7246, 0.8874, 0.3203], ["Ca", 0.2181, 0.1073, 0.1262], ["O", 0.7445, 0.5179, 0.1664], ["O", 0.9327, 0.53, 0.4863], ["O", 0.071, 0.7718, 0.0433], ["Ca", 0.7144, 0.6527, 0.0414], ["Ca", 0.4981, 0.1145, 0.926], ["O", 0.268, 0.9589, 0.4818], ["Al", 0.3508, 0.593, 0.2295], ["O", 0.554, 0.7361, 0.0154], ["O", 0.3182, 0.5426, 0.0956], ["Ca", 0.8348, 0.5563, 0.8084], ["Ca", 0.1138, 0.5583, 0.4026], ["Ca", 0.2336, 0.1601, 0.8195], ["Ca", 0.5909, 0.4172, 0.2149], ["O", 0.5237, 0.3975, 0.0482], ["O", 0.7925, 0.0472, 0.3643], ["O", 0.0408, 0.8431, 0.2856], ["O", 0.6668, 0.5401, 0.8943], ["O", 0.9883, 0.9746, 0.5238], ["Ca", 0.9809, 0.0143, 0.3268], ["Ca", 0.6152, 0.3366, 0.4645], ["O", 0.2452, 0.4875, 0.6645], ["O", 0.2843, 0.5026, 0.3278], ["O", 0.8551, 0.3731, 0.8288], ["Ca", 0.2925, 0.3175, 0.3736], ["Ca", 0.1541, 0.4595, 0.8594], ["Ca", 0.0005, 0.2292, 0.0133], ["Ca", 0.5771, 0.0734, 0.4267], ["O", 0.2131, 0.2949, 0.1964], ["O", 0.4131, 0.1082, 0.7539], ["O", 0.0829, 0.6308, 0.8327], ["Ca", 0.7165, 0.3059, 0.7081], ["Al", 0.0078, 0.7189, 0.9198], ["O", 0.9874, 0.8492, 0.849], ["O", 0.1569, 0.0195, 0.9754], ["Al", 0.2758, 0.0539, 0.3708], ["Ca", 0.6487, 0.9032, 0.0645], ["Ca", 0.4409, 0.5409, 0.4468], ["Ca", 0.1237, 0.844, 0.4587], ["O", 0.44, 0.3674, 0.5257], ["Ca", 0.6792, 0.3613, 0.9606], ["O", 0.292, 0.9808, 0.2474], ["O", 0.4569, 0.5688, 0.7891], ["Ca", 0.9458, 0.716, 0.1802], ["Ca", 0.3955, 0.4022, 0.7311], ["Ca", 0.4018, 0.8402, 0.3695], ["O", 0.0635, 0.4009, 0.0111], ["Ca", 0.7679, 0.187, 0.2304], ["O", 0.3876, 0.1446, 0.3956], ["O", 0.6424, 0.2137, 0.8457], ["O", 0.6666, 0.4863, 0.6723], ["Ca", 0.4159, 0.1895, 0.5831], ["Ca", 0.9805, 0.0123, 0.7552], ["O", 0.644, 0.1868, 0.573], ["O", 0.3009, 0.7244, 0.2645], ["O", 0.8716, 0.6836, 0.6773], ["O", 0.0144, 0.1839, 0.8342], ["O", 0.6362, 0.0872, 0.0963], ["O", 0.818, 0.9482, 0.9794], ["O", 0.7939, 0.9664, 0.6824], ["O", 0.8245, 0.2788, 0.0619], ["O", 0.8877, 0.2329, 0.6442], ["Ca", 0.9005, 0.4637, 0.0615], ["Ca", 0.6562, 0.6528, 0.2961], ["O", 0.4346, 0.71, 0.5153], ["Ca", 0.6107, 0.0527, 0.7152], ["Ca", 0.8657, 0.8331, 0.5713], ["Ca", 0.7791, 0.8462, 0.8257], ["O", 0.2398, 0.242, 0.633], ["O", 0.7263, 0.7603, 0.4587], ["Ca", 0.8201, 0.0965, 0.5407], ["Ca", 0.7544, 0.1169, 0.9633], ["O", 0.148, 0.687, 0.5376], ["O", 0.55, 0.9348, 0.3027], ["O", 0.2951, 0.3385, 0.8725], ["Ca", 0.4703, 0.5667, 0.9873], ["O", 0.8861, 0.2935, 0.3541], ["Ca", 0.3102, 0.6674, 0.657], ["Ca", 0.4881, 0.1052, 0.2048], ["Ca", 0.9528, 0.3534, 0.5167], ["Ca", 0.3475, 0.9547, 0.6575], ["O", 0.492, 0.5767, 0.264], ["O", 0.6011, 0.245, 0.3031], ["Ca", 0.5818, 0.7983, 0.5763], ["O", 0.0514, 0.3858, 0.6957], ["Ca", 0.8488, 0.4722, 0.3203], ["O", 0.1662, 0.007, 0.7189], ["Ca", 0.1582, 0.4695, 0.1518], ["Ca", 0.3505, 0.3337, 0.0491], ["Ca", 0.1323, 0.0966, 0.5621], ["Al", 0.6007, 0.579, 0.767], ["O", 0.3824, 0.1531, 0.0612], ["O", 0.6744, 0.5007, 0.4027], ["O", 0.1468, 0.1242, 0.3758], ["O", 0.6332, 0.7203, 0.7405], ["Ca", 0.0371, 0.6013, 0.6509], ["Ca", 0.1956, 0.8337, 0.1728], ["O", 0.3342, 0.8126, 0.7707], ["Ca", 0.4999, 0.8005, 0.854], ["Ca", 0.0531, 0.2531, 0.2824], ["Ca", 0.9912, 0.9507, 0.034]]}, "structure_after_r2scan": {"lattice_angstrom": [[11.904, -0.014, 0.05], [-0.014, 11.978, -0.336], [0.05, -0.336, 11.961]], "sites_fractional": [["Al", 0.9627, 0.3046, 0.7434], ["Ca", 0.7635, 0.5966, 0.5602], ["O", 0.0032, 0.1261, 0.1675], ["O", 0.0209, 0.543, 0.2357], ["O", 0.5233, 0.9666, 0.5475], ["Ca", 0.1761, 0.8944, 0.8686], ["Al", 0.1775, 0.3772, 0.5907], ["O", 0.1246, 0.369, 0.4531], ["O", 0.7883, 0.7022, 0.2259], ["O", 0.6033, 0.9414, 0.8443], ["O", 0.9087, 0.6355, 0.9713], ["Ca", 0.8034, 0.8639, 0.3348], ["Ca", 0.1979, 0.0993, 0.1127], ["O", 0.7387, 0.4714, 0.1333], ["O", 0.9262, 0.5324, 0.4893], ["O", 0.0946, 0.7789, 0.0318], ["Ca", 0.72, 0.6412, 0.0601], ["Ca", 0.4803, 0.0867, 0.9097], ["O", 0.2783, 0.9675, 0.4671], ["Al", 0.3399, 0.6145, 0.2624], ["O", 0.5503, 0.7277, 0.0391], ["O", 0.3083, 0.6009, 0.1174], ["Ca", 0.8174, 0.5598, 0.8176], ["Ca", 0.1031, 0.5648, 0.4087], ["Ca", 0.242, 0.1721, 0.8024], ["Ca", 0.5833, 0.4432, 0.2401], ["O", 0.49, 0.3785, 0.0817], ["O", 0.792, 0.0552, 0.3579], ["O", 0.9931, 0.8662, 0.2642], ["O", 0.6464, 0.5165, 0.9051], ["O", 0.9905, 0.9874, 0.5109], ["Ca", 0.9859, 0.0431, 0.3293], ["Ca", 0.6249, 0.346, 0.4707], ["O", 0.2555, 0.5025, 0.6162], ["O", 0.2771, 0.5055, 0.3337], ["O", 0.8802, 0.3879, 0.8376], ["Ca", 0.2999, 0.3133, 0.3764], ["Ca", 0.1314, 0.4529, 0.8606], ["Ca", 0.9997, 0.2053, 0.9941], ["Ca", 0.6003, 0.0565, 0.3913], ["O", 0.2446, 0.2869, 0.1934], ["O", 0.4156, 0.1054, 0.7298], ["O", 0.1181, 0.6388, 0.824], ["Ca", 0.7122, 0.302, 0.7235], ["Al", 0.0219, 0.7173, 0.9112], ["O", 0.9834, 0.8429, 0.8481], ["O", 0.0872, 0.0383, 0.9596], ["Al", 0.2833, 0.0497, 0.3462], ["Ca", 0.6185, 0.8956, 0.1192], ["Ca", 0.4109, 0.5498, 0.4804], ["Ca", 0.1327, 0.8444, 0.4078], ["O", 0.4432, 0.365, 0.509], ["Ca", 0.657, 0.3446, 0.9922], ["O", 0.2767, 0.9697, 0.2184], ["O", 0.445, 0.5709, 0.7986], ["Ca", 0.9688, 0.7022, 0.1647], ["Ca", 0.3931, 0.3982, 0.7053], ["Ca", 0.423, 0.8416, 0.4075], ["O", 0.0825, 0.3796, 0.0236], ["Ca", 0.7863, 0.2024, 0.2262], ["O", 0.4051, 0.1339, 0.3593], ["O", 0.6309, 0.2023, 0.8513], ["O", 0.6509, 0.4709, 0.6713], ["Ca", 0.431, 0.17, 0.5562], ["Ca", 0.9945, 0.0214, 0.7774], ["O", 0.6406, 0.1879, 0.5693], ["O", 0.2732, 0.7401, 0.3114], ["O", 0.8772, 0.6766, 0.6995], ["O", 0.0414, 0.2057, 0.8049], ["O", 0.5787, 0.075, 0.0825], ["O", 0.7903, 0.9155, 0.0227], ["O", 0.8117, 0.9728, 0.7003], ["O", 0.8166, 0.2407, 0.0376], ["O", 0.8778, 0.2475, 0.6362], ["Ca", 0.9006, 0.4308, 0.037], ["Ca", 0.6397, 0.6917, 0.3409], ["O", 0.4331, 0.728, 0.5609], ["Ca", 0.6099, 0.0591, 0.7032], ["Ca", 0.9185, 0.8241, 0.5919], ["Ca", 0.7838, 0.841, 0.8328], ["O", 0.2517, 0.2536, 0.6123], ["O", 0.7495, 0.772, 0.4922], ["Ca", 0.8244, 0.0847, 0.5501], ["Ca", 0.7242, 0.0817, 0.9634], ["O", 0.0843, 0.7247, 0.5272], ["O", 0.5941, 0.8777, 0.3077], ["O", 0.2891, 0.364, 0.8496], ["Ca", 0.4606, 0.5581, 0.002], ["O", 0.8922, 0.3186, 0.3276], ["Ca", 0.3037, 0.6676, 0.715], ["Ca", 0.4745, 0.1918, 0.1843], ["Ca", 0.9416, 0.356, 0.5002], ["Ca", 0.3504, 0.9377, 0.6565], ["O", 0.4787, 0.6081, 0.3023], ["O", 0.6118, 0.264, 0.2927], ["Ca", 0.6028, 0.8106, 0.6095], ["O", 0.0561, 0.3997, 0.6788], ["Ca", 0.8437, 0.5034, 0.3058], ["O", 0.1747, 0.0018, 0.7155], ["Ca", 0.1745, 0.4716, 0.1607], ["Ca", 0.3197, 0.3217, 0.0226], ["Ca", 0.1443, 0.0907, 0.5563], ["Al", 0.5906, 0.5628, 0.7768], ["O", 0.3228, 0.1447, 0.9847], ["O", 0.6751, 0.5151, 0.4037], ["O", 0.1605, 0.1325, 0.3662], ["O", 0.6464, 0.6976, 0.7604], ["Ca", 0.0367, 0.6003, 0.6485], ["Ca", 0.2522, 0.7958, 0.1368], ["O", 0.3411, 0.8292, 0.8088], ["Ca", 0.5093, 0.7879, 0.8707], ["Ca", 0.0675, 0.2742, 0.2745], ["Ca", 0.9723, 0.9398, 0.0676]]}, "run_times": ["r²SCAN and HSE06 on the channel's crystal in our DFT code (4 atoms): 11 s on 16 vCPUs (Intel Xeon).", "melt and quench of the insulator on the channel with PET-MAD, 10 runs (296 atoms): 811 to 6,843 s each on 16 vCPUs (AMD EPYC, Intel Xeon).", "r²SCAN relaxation of the stack in our DFT code, 10 runs (386 atoms): 426 to 1,309 s each on 16 vCPUs (AMD EPYC, Intel Xeon).", "melt, quench and vibrations of the glass with PET-MAD, on its energy's gradient, 6 runs (113 atoms): 3,764 to 3,976 s each on 4 vCPUs (AMD EPYC).", "r²SCAN relaxation of the glass in our DFT code, 6 runs (113 atoms): 104 to 402 s each on 16 vCPUs (AMD EPYC).", "levels of the glass in our DFT code, once with HSE06 and twice with dielectric-dependent PBE0, 6 runs (113 atoms): 264 to 480 s each on 16 vCPUs (AMD EPYC, Intel Xeon)."]}